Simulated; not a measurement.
{"formula": "LiErS2", "space_group": "R-3m", "property": "effective masses", "method": {"name": "r²SCAN without spin–orbit coupling or phonons, as the bare bands' conductivity masses, averaged over each edge's carriers at 300 K", "program": "Our DFT code and BoltzTraP2 26.3.1", "known_error": "We have no test with 4f electrons in the core, and in our tests against HSE06 with spin–orbit coupling, r²SCAN's mean masses were 8% off for the electrons of 12 semiconductors and 13% off for the holes of nine, which were mostly too light."}, "notes": ["A carrier's mass is the harmonic mean over directions.", "The distance to the next band is the least at one k-point, among the states within 0.1 eV of the edge.", "Real 4f levels, which are left out, can lie within the gap, and then take the place of a band edge.", "Coordinates of k are in the reciprocal axes of the conventional cell.", "The remaining notes are on the crystal's structure and ground state.", "Er is calculated as trivalent, with its 4f electrons held in the core, so their moment and levels are left out. Its PAW file is pslibrary's, regenerated with an added f projector that was set by agreement with VASP.", "The gap in r²SCAN is usually too narrow, but the 4f levels that are left out, above all Pr's and Tb's, can really lie inside a wide gap, and make the real one narrower still."], "caution": "The crystal's structure or ground state is in some doubt; see the notes after the results.", "structure": {"cell": {"a": 3.865, "c": 18.463}, "sites": [["Li", "3a", 0, 0, 0], ["Er", "3b", 0, 0, 0.5], ["S", "6c", 0, 0, 0.2493]], "relaxed_in": "r²SCAN", "starting_structure": "a calculated one from the Materials Project"}, "values": {"electron_mass_mₑ": 0.47, "electron_masses_by_direction_mₑ": {"in the ab plane": 0.43, "along c": 0.56}, "electron_density_of_states_mass_mₑ": 1.2, "effective_density_of_conduction_states_at_300_K_per_cm3": 3.3e+19, "conduction_bottom_at": "zone-boundary point k = (0, 0.5, 1)", "distance_to_the_next_conduction_band_eV": 2.92, "hole_mass_mₑ": 0.95, "hole_masses_by_direction_mₑ": {"in the ab plane": 2.1, "along c": 0.45}, "hole_density_of_states_mass_mₑ": 2.8, "effective_density_of_valence_states_at_300_K_per_cm3": 1.2e+20, "valence_top_at": "near k = (0.04, 0.03, 0)", "distance_to_the_next_valence_band_eV": 0.04}, "ground_state": {"method": "r²SCAN", "program": "our DFT code", "energy_above_hull_meV_per_atom": 0, "magnetic_order_without_4f_moments": "none"}, "notes_on_the_results": {"notes": ["The remaining notes are on the crystal's structure and ground state.", "Only estimates put some other structures of this formula higher, so one may still be lower. They rest partly on a stored DFT result in VASP's r²SCAN, shifted by a fit to the scale of our DFT code's r²SCAN, and partly on a structure that a learned potential relaxed, and DFT didn't."]}, "run_times": {"this_property": ["Our DFT code, r²SCAN single point with band energies, 6 runs (4 atoms, 108 k-points): from 5 s (bands at 1 k-point) to 9 s (bands at 320 k-points) on 4 vCPUs (AMD EPYC), summing to 42 s.", "BoltzTraP2, band interpolation and Boltzmann transport (4 atoms, 4 bands, 605 irreducible k-points): 9 s on 4 vCPUs (AMD EPYC).", "Together these used 3.4 vCPU-minutes."]}}